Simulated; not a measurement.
{"formula": "GdTl3", "space_group": "Pm-3m", "property": "Bader charges", "method": {"name": "r²SCAN, with Bader's analysis of the density", "program": "our DFT code", "known_error": "In our tests on over 100 crystals, our DFT code's and VASP's mean charges of an element differed by 0.01 e in the median, and by about 0.3 e at most, in perchlorates, where our DFT code's match a calculation with all the electrons."}, "notes": ["A Bader charge is not an oxidation state: in a salt it's usually smaller, and in an alloy it also counts how the atoms share the space.", "Our own script averages the atoms' charges, and gives any maximum of the density on a bond between two like atoms of a non-metal or metalloid to those atoms.", "Electrons between the atoms, as in an electride, count as an atom's unless the density has a maximum there.", "The values leave out spin–orbit coupling.", "The remaining notes are on the crystal's structure and ground state.", "r²SCAN can choose the wrong magnetic order in a metal."], "values": {"mean_charges_e": {"Gd": 1.42, "Tl": -0.47}, "mean_basin_volumes_Å3": {"Gd": 20.2, "Tl": 29.0}}, "structure": {"cell": {"a": 4.749}, "sites": [["Gd", "1a", 0, 0, 0], ["Tl", "3c", 0, 0.5, 0.5]], "relaxed_in": "r²SCAN", "starting_structure": "a measured one from the Crystallography Open Database"}, "ground_state": {"method": "r²SCAN", "program": "our DFT code", "energy_above_hull_meV_per_atom": 0, "magnetic_order": "antiferromagnetic"}, "run_times": {"this_property": ["Our DFT code, r²SCAN single point with Bader charges (8 atoms, 432 k-points, spin-polarised): 37 s on 4 vCPUs (AMD EPYC)."]}}